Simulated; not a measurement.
{"formula": "CsKZrCl6", "space_group": "P-31c", "property": "Bader charges", "method": {"name": "r²SCAN+rVV10, with Bader's analysis of the density", "program": "our DFT code", "known_error": "In our tests on over 100 crystals, our DFT code's and VASP's mean charges of an element differed by 0.01 e in the median, and by about 0.3 e at most, in perchlorates, where our DFT code's match a calculation with all the electrons."}, "notes": ["A Bader charge is not an oxidation state: in a salt it's usually smaller, and in an alloy it also counts how the atoms share the space.", "Our own script averages the atoms' charges, and gives any maximum of the density on a bond between two like atoms of a non-metal or metalloid to those atoms.", "The remaining notes are on the crystal's structure and ground state.", "The gap of a halide in r²SCAN+rVV10 is typically 25 to 35% too narrow, by our tests."], "structure": {"cell": {"a": 7.636, "c": 12.665}, "sites": [["Cs", "2b", 0, 0, 0], ["K", "2c", "1/3", "2/3", 0.25], ["Zr", "2d", "2/3", "1/3", 0.25], ["Cl", "12i", 0.061, 0.411, 0.6366]], "relaxed_in": "r²SCAN+rVV10", "starting_structure": "a calculated one from the Alexandria database"}, "values": {"mean_charges_e": {"Cs": 0.9, "K": 0.87, "Zr": 2.47, "Cl": -0.71}, "mean_basin_volumes_Å3": {"Cs": 39.1, "K": 21.9, "Zr": 11.6, "Cl": 35.7}}, "ground_state": {"method": "r²SCAN+rVV10", "program": "our DFT code", "energy_above_hull_meV_per_atom": 77, "magnetic_order": "none"}, "notes_on_the_results": {"notes": ["The basins leave out 10% of the cell, where the density is under 0.001 electrons per bohr³."]}, "run_times": {"this_property": ["Our DFT code, r²SCAN+rVV10 single point with Bader charges (18 atoms, 75 k-points): 12 s on 16 vCPUs (Intel Xeon)."]}}